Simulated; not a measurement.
{"formula": "Ba5Sb2O10", "space_group": "Cmc2_1", "property": "relaxed structure and formation energy", "method": {"name": "r²SCAN", "program": "dft", "known_error": "On oxides and halides in our tests, it missed measured formation enthalpies by 0.07 eV per atom and volumes by 1% on average. Its competing phases and elements may have used any of our builds. Put on one zero, their energies agreed within 0.13 meV per atom in nine of ten, but about one magnetic run in fifty ended in another state."}, "notes": ["A learned potential took the relaxation's first steps, and DFT finished it. No distortion of lower symmetry was looked for, except any that an order of spins or orbitals brings, so the crystal may be unstable against one.", "The values with spin–orbit coupling rest on a further run, with no atom moved. All the others leave it out.", "The hull is built from a list of measured and predicted phases of these elements, in the same method. Most of those were relaxed by a learned potential and then loosely by DFT, which in a few left the potential's cell as it was.", "A label such as Ba1 counts that element's sites, in the structure's order.", "The formation energy is relative to bcc Ba, rhombohedral Sb and O₂ molecules.", "Our list of phases has no other structure of this formula, so none was compared.", "The gap in r²SCAN is typically 20 to 30% too narrow, by our tests."], "structure": {"cell": {"a": 6.085, "b": 10.578, "c": 18.121}, "sites": [["Ba", "4a", 0, 0.0019, 0], ["Ba", "4a", 0, 0.0066, 0.2619], ["Ba", "4a", 0, 0.3175, 0.1107], ["Ba", "4a", 0, 0.3294, 0.8813], ["Ba", "4a", 0, 0.3406, 0.6514], ["Sb", "4a", 0, 0.3304, 0.4596], ["Sb", "4a", 0, 0.3422, 0.3015], ["O", "4a", 0, 0.0682, 0.1305], ["O", "4a", 0, 0.1937, 0.3743], ["O", "4a", 0, 0.4806, 0.5205], ["O", "4a", 0, 0.4933, 0.7548], ["O", "8b", 0.2154, 0.4075, 0.3836], ["O", "8b", 0.2323, 0.2403, 0.5099], ["O", "8b", 0.2423, 0.2755, 0.2444]], "relaxed_in": "r²SCAN", "before_relaxation": {"source": "a guess, made by putting other elements into another crystal's structure, and relaxing or resizing it with learned potentials", "space_group": "Cmc2_1", "cell": {"a": 6.091, "b": 10.618, "c": 18.102}, "sites": [["Ba", "4a", 0, 0.0049, 0], ["Ba", "4a", 0, 0.0097, 0.26], ["Ba", "4a", 0, 0.321, 0.1095], ["Ba", "4a", 0, 0.3286, 0.8804], ["Ba", "4a", 0, 0.3373, 0.6508], ["Sb", "4a", 0, 0.3283, 0.4588], ["Sb", "4a", 0, 0.3451, 0.3005], ["O", "4a", 0, 0.0736, 0.1296], ["O", "4a", 0, 0.1947, 0.3723], ["O", "4a", 0, 0.4764, 0.5214], ["O", "4a", 0, 0.49, 0.7543], ["O", "8b", 0.2151, 0.408, 0.3832], ["O", "8b", 0.2324, 0.2367, 0.5084], ["O", "8b", 0.2432, 0.28, 0.2429]]}}, "values": {"formation_energy_eV_per_atom": -2.533, "energy_above_hull_meV_per_atom": 0, "cohesive_energy_eV_per_atom": 5.1, "band_gap_eV": 3.45, "gap_is_direct": false, "least_direct_gap_eV": 3.52, "density_g_per_cm3": 6.21, "volume_Å3_per_atom": 17.15, "magnetic_order": "none", "formation_energy_with_spin_orbit_eV_per_atom": -2.529, "band_gap_with_spin_orbit_eV": 3.44, "least_direct_gap_with_spin_orbit_eV": 3.52, "dimensions_of_bonding": 3, "is_polar": true, "nearest_neighbours_Å": {"Sb–O": 1.93, "Ba–O": 2.47}, "neighbours": {"Ba1 and Ba2": "10 O (1 at 2.47 and 9 at 2.84 to 3.22 Å)", "Ba3": "7 O (6 at 2.52 to 2.87 and 1 at 3.29 Å)", "Ba4": "12 O at 2.87 to 3.22 Å [BaO₁₂ anticuboctahedron]", "Ba5": "8 O at 2.47 to 3.21 Å", "Sb1 and Sb2": "6 O at 1.93 to 2.12 Å [SbO₆ octahedron, angles 77 to 99°]", "O1": "5 Ba (2 at 2.47, 1 at 2.66 and 2 at 3.21 Å)", "O2 and O5": "2 Sb at 2.05 to 2.12 Å (87° apart) and 4 Ba at 2.84 to 3.08 Å", "O3 and O7": "1 Sb at 1.93 to 1.94 Å and 5 Ba at 2.61 to 3.22 Å", "O4 and O6": "1 Sb at 1.93 Å and 5 Ba (1 at 2.47 to 2.52 and 4 at 2.87 to 3.29 Å)"}, "shortest_distances_of_other_pairs_Å": {"Sb–Sb": 2.87, "Ba–Sb": 3.47, "Ba–Ba": 3.55}, "lowest_mixture_of_other_formulas": [{"formula": "Ba4Sb2O9", "space_group": "P6_3/m", "share_of_atoms": 0.882, "formation_energy_eV_per_atom": -2.485, "structure_is_by_analogy": true}, {"formula": "BaO", "space_group": "Fm-3m", "share_of_atoms": 0.118, "formation_energy_eV_per_atom": -2.759, "structure_is_from": "the Materials Project"}], "energy_above_that_mixture_meV_per_atom": -16}, "notes_on_the_results": {"notes": ["Through its 7 to 12 O, each Ba shares faces with 5 to 8 Ba and 1 to 6 Sb, edges with 0 to 5 Ba, and corners with 3 to 12 Ba and 0 to 3 Sb. Through its 6 O, each Sb shares faces with 7 Ba and 1 Sb, and corners with 6 Ba.", "The relaxed crystal is itself among the listed phases, one built by analogy with a form of Ba₅Nb₂O₁₀.", "No moments survive from a start with parallel spins.", "The band gap is indirect, from a point near k = (0.61, 0, 0) to Γ. The least direct gap lies at Γ. Here k is in the reciprocal axes of the conventional cell."]}, "run_times": {"relaxation_and_ground_state": ["The learned potential PET-MAD, first guess at the structure, which DFT may not use (34 atoms): 27 s on 4 vCPUs (AMD EPYC).", "r²SCAN single point, 2 runs (34 atoms): 17 s (72 k-points) and 22 s (24 k-points, spin-polarised) on 16 vCPUs (AMD EPYC).", "r²SCAN single point (34 atoms, 12 k-points): 19 s on 4 vCPUs (AMD EPYC).", "r²SCAN relaxation (34 atoms, 24 k-points, 6 steps): 25 s on 16 vCPUs (AMD EPYC).", "r²SCAN single point with band energies, 2 runs (34 atoms, 24 k-points): 15 s (bands at 12 k-points) and 25 s (bands at 29 k-points) on 16 vCPUs (AMD EPYC).", "r²SCAN+SOC single point with band energies (34 atoms, 12 k-points, bands at 12 k-points): 47 s on 16 vCPUs (AMD EPYC).", "Together these used 43 vCPU-minutes."]}}